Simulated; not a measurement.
{"formula": "Ni2PdGe4", "space_group": "R-3m", "property": "plasma frequency and Fermi velocity", "method": {"name": "r²SCAN", "program": "The DFT code and BoltzTraP2 26.3.1", "known_error": "In our tests on 28 metals, its plasma frequencies missed the measured ones by 13% in the median and were mostly too high, most of all in the magnets Fe and FeSn, at 1.7 and 2.6 times the measured."}, "notes": ["BoltzTraP2 interpolated the bands from 264 irreducible k-points. The sums over the Fermi surface are at 300 K, without spin–orbit coupling. The plasma frequency is Drude's, unscreened. All electrons are taken to have one mean free path λ, which isn't calculated. Correlations that make electrons heavier are left out."], "structure": {"cell": {"a": 3.808, "c": 25.396}, "sites": [["Ni", "6c", 0, 0, 0.1013], ["Pd", "3a", 0, 0, 0], ["Ge", "6c", 0, 0, 0.1976], ["Ge", "6c", 0, 0, 0.389]], "relaxed_in": "r²SCAN", "starting_structure": "a calculated one from the Alexandria database"}, "values": {"plasma_frequency_eV": 6.36, "rms_fermi_velocity_1e5_m_per_s": 8.87, "resistivity_times_mean_free_path_1e-16_ohm_m2": 10.9, "lowest_plasma_frequency_eV": 4.26, "highest_plasma_frequency_eV": 7.18, "resistivity_times_mean_free_path_along_best_axis_1e-16_ohm_m2": 8.57, "resistivity_times_mean_free_path_along_worst_axis_1e-16_ohm_m2": 23.9}, "ground_state": {"method": "r²SCAN", "program": "dft", "energy_above_hull_meV_per_atom": 46, "magnetic_order": "none"}, "notes_on_the_results": {"notes": ["The plasma frequency is 7.18 eV in the ab plane and 4.26 along c, with a root mean square of 6.36. On their own k-mesh, these sums have 0.30 states per eV and atom at the Fermi level.", "The resistivity times λ is 8.57 × 10⁻¹⁶ Ω m² in the ab plane and 23.9 along c, with a harmonic mean of 10.9."]}, "run_times": {"this_property": ["r²SCAN single point with band energies, 2 runs (7 atoms, 400 k-points): 14 s (bands at 80 k-points) and 24 s (bands at 264 k-points) on 4 vCPUs (AMD EPYC).", "r²SCAN single point with band energies (7 atoms, 400 k-points, bands at 320 k-points): 10 s on 16 vCPUs (AMD EPYC).", "BoltzTraP2, band interpolation and Boltzmann transport, 2 runs (7 atoms, 6 bands): 10 s (264 irreducible k-points) and 13 s (80 irreducible k-points) on 4 vCPUs (AMD EPYC).", "Together these used 6.7 vCPU-minutes."]}}